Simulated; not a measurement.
{"material": "amorphous Sc₀.₆Si₀.₄O₁.₇ on 4H-SiC", "family": "amorphous insulators on GaN and silicon carbide", "design": {"channel": "4H-SiC", "host": "Sc", "guest": "Si", "share": 0.4, "nitrogen": 0}, "what": "one cell of amorphous Sc₀.₆Si₀.₄O₁.₇", "formula": "Sc24O68Si16", "method": "Quenched from the melt with the learned potential PET-MAD, which also gave the vibrations, and relaxed with its cell in r²SCAN (our DFT code). The gap with vibrations is from one snapshot, so its difference from the gap at rest is noisy. A gap is at Γ. It passes over one filled level for every 20 anions, and up to as many empty ones that are spread over fewer than ten atoms. The optical permittivity is from r²SCAN in VASP.", "check_against_measurements": {"summary": "Barriers for holes were compared with 18 photoemission values from three groups, mostly of simple oxides on GaN. A change of insulator within one group's values was 0.63 eV off, against 1.03 eV for predicting no change, but among the metal oxides alone it was hardly better than predicting no change. Barriers for electrons failed the same check (1.6 eV off, no better than no change), and oxynitrides, the interface's own dipole and the other properties are unchecked.", "properties": {"barrier for holes": {"bar": "missed, with an error in a change of 0.63 eV, where 0.5 was allowed and predicting no change gives 1.03", "least_change_taken_as_resolved": "0.65 eV"}}, "failed": {"barrier for electrons": "an error in a change of 1.63 eV, against a bar of 0.50 and 1.60 for predicting no change"}}, "known_limit": "Against 12 measured cases on GaN and SiC, ten of this method's conduction edges were within about 0.8 eV, as often high as low. MgO's was about 3 eV too low, and that of an oxide of Al and Ti 1.5 eV too high. So a change in the barrier for electrons between insulators was no better than predicting none.", "caveats": ["By our own rule, a cell is partly crystallised if its cations' strongest Bragg peak is over half a perfect crystal's. Glassy ones have 0.15 to 0.4 of it, and some lie between.", "The hybrid's gaps of these glasses can miss those of real films by about 2 eV either way. Silica's is 9.9 eV against a measured 8.9 (Afanas'ev and Stesmans, 2000), and MgO's barriers on GaN are 2.3 eV for holes and 0.1 for electrons, against a measured 1.2 and 2.8 (Supardan and colleagues, 2019)."], "quench_ps": 13.8, "partly_crystallised": false, "density_g_cm3": 2.754, "optical_permittivity_zz": 2.927, "gap_ev": {"r2scan": 4.571, "hse06": 5.856, "dielectric_dependent_pbe0": 7.615, "dielectric_dependent_pbe0_with_vibrations": 7.163}, "cations": {"Sc": {"anions_around": 5.583, "median_bond_angstrom": 2.101}, "Si": {"anions_around": 4.0, "median_bond_angstrom": 1.628}}, "largest_force_left_ev_angstrom": 0.039, "structure_from_learned_potential": {"lattice_angstrom": [[11.704, 0.0, 0.0], [0.0, 11.704, 0.0], [0.0, 0.0, 11.704]], "sites_fractional": [["O", 0.0376, 0.3253, 0.1499], ["O", 0.0957, 0.3476, 0.7075], ["Sc", 0.4031, 0.7803, 0.8673], ["O", 0.4135, 0.332, 0.3353], ["O", 0.3814, 0.842, 0.2507], ["O", 0.3187, 0.4828, 0.9802], ["O", 0.2711, 0.2628, 0.9882], ["O", 0.4273, 0.0983, 0.0434], ["O", 0.6423, 0.239, 0.1857], ["Sc", 0.6859, 0.6568, 0.6059], ["O", 0.7648, 0.869, 0.4149], ["Si", 0.2068, 0.4052, 0.6512], ["O", 0.2473, 0.8325, 0.7932], ["Si", 0.49, 0.8131, 0.6391], ["O", 0.0442, 0.9234, 0.7732], ["Si", 0.1383, 0.6497, 0.6085], ["O", 0.6649, 0.4995, 0.9578], ["Si", 0.9976, 0.2596, 0.6598], ["Si", 0.8735, 0.7994, 0.4522], ["O", 0.6767, 0.641, 0.7718], ["O", 0.0202, 0.4276, 0.9455], ["O", 0.1015, 0.2494, 0.3493], ["Si", 0.8035, 0.4501, 0.2706], ["Sc", 0.9892, 0.0065, 0.639], ["Si", 0.6279, 0.1228, 0.2598], ["Sc", 0.522, 0.4649, 0.4068], ["O", 0.9654, 0.7715, 0.3504], ["O", 0.239, 0.3511, 0.5286], ["Si", 0.7931, 0.3905, 0.6682], ["O", 0.6697, 0.4449, 0.3097], ["Sc", 0.3329, 0.7254, 0.4083], ["Sc", 0.2865, 0.9371, 0.6477], ["Si", 0.354, 0.5194, 0.1105], ["Sc", 0.1469, 0.3928, 0.0398], ["Sc", 0.5026, 0.0754, 0.7639], ["O", 0.6198, 0.8226, 0.5978], ["O", 0.0765, 0.7027, 0.7187], ["O", 0.4626, 0.8986, 0.7514], ["O", 0.0848, 0.7547, 0.9293], ["Sc", 0.6381, 0.3442, 0.8432], ["O", 0.9854, 0.8813, 0.0934], ["O", 0.3954, 0.8546, 0.0347], ["Si", 0.5974, 0.5843, 0.8684], ["Sc", 0.0427, 0.6313, 0.2877], ["O", 0.5129, 0.6733, 0.9289], ["O", 0.1179, 0.9952, 0.3276], ["O", 0.6453, 0.0878, 0.8664], ["Sc", 0.7522, 0.1238, 0.7301], ["Sc", 0.3897, 0.3503, 0.8899], ["O", 0.358, 0.5552, 0.4009], ["Sc", 0.392, 0.2506, 0.6116], ["O", 0.4813, 0.4934, 0.1549], ["O", 0.4855, 0.2486, 0.7749], ["Sc", 0.9018, 0.5226, 0.4899], ["O", 0.5297, 0.3116, 0.9872], ["O", 0.051, 0.5889, 0.5223], ["O", 0.7544, 0.4901, 0.5814], ["O", 0.6027, 0.0769, 0.635], ["Si", 0.0238, 0.3411, 0.2846], ["Sc", 0.2552, 0.4246, 0.359], ["O", 0.3463, 0.0917, 0.676], ["O", 0.404, 0.8536, 0.5367], ["O", 0.8871, 0.3472, 0.323], ["O", 0.8358, 0.6839, 0.5219], ["O", 0.8697, 0.5606, 0.3246], ["O", 0.4858, 0.1058, 0.2853], ["Sc", 0.4398, 0.5242, 0.6466], ["Sc", 0.6903, 0.986, 0.5108], ["O", 0.5188, 0.4822, 0.7999], ["O", 0.2541, 0.455, 0.1845], ["O", 0.1874, 0.8292, 0.1182], ["O", 0.7056, 0.2849, 0.6836], ["O", 0.6889, 0.0972, 0.3763], ["Sc", 0.105, 0.8547, 0.429], ["O", 0.1571, 0.9781, 0.55], ["Sc", 0.0976, 0.9849, 0.1605], ["Sc", 0.6203, 0.408, 0.1136], ["O", 0.0401, 0.6527, 0.1235], ["Sc", 0.1584, 0.1232, 0.4423], ["O", 0.226, 0.5452, 0.6497], ["Sc", 0.6247, 0.1635, 0.0191], ["O", 0.7977, 0.4481, 0.133], ["O", 0.5465, 0.5933, 0.5255], ["O", 0.049, 0.1676, 0.5714], ["O", 0.3005, 0.1883, 0.2071], ["Si", 0.1089, 0.8077, 0.8049], ["O", 0.2134, 0.7481, 0.546], ["O", 0.6306, 0.0272, 0.1521], ["Si", 0.3211, 0.7897, 0.1356], ["O", 0.08, 0.463, 0.3321], ["O", 0.3291, 0.6557, 0.1233], ["O", 0.9115, 0.355, 0.5982], ["O", 0.9652, 0.8694, 0.5329], ["Si", 0.3843, 0.1982, 0.3181], ["O", 0.8068, 0.4307, 0.7983], ["O", 0.8192, 0.0184, 0.6175], ["Sc", 0.859, 0.415, 0.9666], ["O", 0.3295, 0.1548, 0.4376], ["O", 0.4831, 0.3836, 0.5531], ["Sc", 0.4702, 0.9701, 0.1504], ["O", 0.1862, 0.7262, 0.3318], ["O", 0.3183, 0.3738, 0.7272], ["O", 0.9249, 0.1803, 0.7452], ["Si", 0.2997, 0.1542, 0.0697], ["O", 0.7463, 0.2763, 0.9637], ["O", 0.4412, 0.696, 0.6999], ["Si", 0.0635, 0.7726, 0.0634], ["O", 0.1988, 0.0635, 0.0581]]}, "structure_after_r2scan": {"lattice_angstrom": [[11.875, -0.214, -0.235], [-0.214, 11.673, 0.007], [-0.235, 0.007, 11.388]], "sites_fractional": [["O", 0.0157, 0.3291, 0.125], ["O", 0.107, 0.3401, 0.71], ["Sc", 0.3985, 0.7763, 0.8664], ["O", 0.4044, 0.3301, 0.3227], ["O", 0.3773, 0.8427, 0.2551], ["O", 0.3328, 0.4817, 0.9762], ["O", 0.2791, 0.2585, 0.9776], ["O", 0.4284, 0.0927, 0.0327], ["O", 0.6458, 0.2434, 0.1938], ["Sc", 0.6857, 0.664, 0.6122], ["O", 0.7558, 0.8695, 0.4114], ["Si", 0.2103, 0.4015, 0.646], ["O", 0.2434, 0.8255, 0.7944], ["Si", 0.4867, 0.8155, 0.6371], ["O", 0.0453, 0.9161, 0.7715], ["Si", 0.1409, 0.6497, 0.6034], ["O", 0.6538, 0.5067, 0.9685], ["Si", 0.9977, 0.2627, 0.6615], ["Si", 0.8675, 0.8076, 0.4478], ["O", 0.6716, 0.6527, 0.7815], ["O", 0.0389, 0.4295, 0.9291], ["O", 0.1063, 0.2471, 0.3211], ["Si", 0.8058, 0.4393, 0.2783], ["Sc", 0.9859, 0.0125, 0.6441], ["Si", 0.627, 0.1286, 0.2708], ["Sc", 0.5183, 0.4674, 0.3922], ["O", 0.9555, 0.7716, 0.3488], ["O", 0.2301, 0.3436, 0.5206], ["Si", 0.8015, 0.3978, 0.6887], ["O", 0.6739, 0.4398, 0.3145], ["Sc", 0.3262, 0.7293, 0.4079], ["Sc", 0.2837, 0.934, 0.6459], ["Si", 0.3586, 0.5194, 0.1124], ["Sc", 0.1571, 0.3837, 0.0268], ["Sc", 0.5055, 0.0742, 0.7685], ["O", 0.6151, 0.8257, 0.6005], ["O", 0.0725, 0.6939, 0.7121], ["O", 0.4595, 0.8968, 0.7527], ["O", 0.0786, 0.7437, 0.9275], ["Sc", 0.647, 0.3545, 0.853], ["O", 0.9881, 0.8797, 0.0873], ["O", 0.3903, 0.8526, 0.0345], ["Si", 0.5915, 0.59, 0.8733], ["Sc", 0.0362, 0.6291, 0.298], ["O", 0.506, 0.6731, 0.9329], ["O", 0.1174, 0.9991, 0.3211], ["O", 0.6459, 0.0796, 0.8761], ["Sc", 0.7537, 0.1233, 0.7448], ["Sc", 0.4013, 0.3506, 0.8859], ["O", 0.3507, 0.5564, 0.4065], ["Sc", 0.3962, 0.2478, 0.6099], ["O", 0.4822, 0.4995, 0.1738], ["O", 0.4924, 0.2494, 0.7729], ["Sc", 0.8966, 0.5392, 0.5121], ["O", 0.5387, 0.3116, 0.9918], ["O", 0.0547, 0.5953, 0.5043], ["O", 0.7579, 0.4995, 0.6044], ["O", 0.6072, 0.0773, 0.6413], ["Si", 0.0198, 0.3379, 0.2678], ["Sc", 0.2502, 0.4204, 0.3532], ["O", 0.3505, 0.0889, 0.6762], ["O", 0.4024, 0.8585, 0.5308], ["O", 0.89, 0.3337, 0.3153], ["O", 0.8358, 0.6963, 0.5317], ["O", 0.8721, 0.5488, 0.3411], ["O", 0.4865, 0.1108, 0.2911], ["Sc", 0.4431, 0.5233, 0.6338], ["Sc", 0.6893, 0.9833, 0.5196], ["O", 0.5204, 0.4839, 0.7956], ["O", 0.2567, 0.4471, 0.1753], ["O", 0.1856, 0.8255, 0.1165], ["O", 0.7154, 0.2885, 0.6976], ["O", 0.6895, 0.1042, 0.3911], ["Sc", 0.0989, 0.8623, 0.4262], ["O", 0.1548, 0.9877, 0.5514], ["Sc", 0.1034, 0.9872, 0.148], ["Sc", 0.6205, 0.417, 0.1203], ["O", 0.0281, 0.6508, 0.1281], ["Sc", 0.1529, 0.1309, 0.4401], ["O", 0.2225, 0.5427, 0.643], ["Sc", 0.6318, 0.1645, 0.0257], ["O", 0.7998, 0.4482, 0.1369], ["O", 0.5546, 0.5913, 0.5186], ["O", 0.0337, 0.1753, 0.5607], ["O", 0.2995, 0.1642, 0.1967], ["Si", 0.1063, 0.8002, 0.803], ["O", 0.2129, 0.7571, 0.5512], ["O", 0.6267, 0.03, 0.1629], ["Si", 0.3163, 0.7878, 0.1355], ["O", 0.0825, 0.4594, 0.3126], ["O", 0.3253, 0.653, 0.1267], ["O", 0.915, 0.3681, 0.6146], ["O", 0.9602, 0.8876, 0.5238], ["Si", 0.38, 0.1941, 0.3136], ["O", 0.8162, 0.4382, 0.8228], ["O", 0.8165, 0.0129, 0.6353], ["Sc", 0.8895, 0.3955, 0.9894], ["O", 0.3251, 0.1538, 0.4351], ["O", 0.4804, 0.3821, 0.541], ["Sc", 0.4676, 0.9722, 0.1539], ["O", 0.1776, 0.7324, 0.3328], ["O", 0.3267, 0.3755, 0.7185], ["O", 0.9323, 0.1818, 0.7522], ["Si", 0.3024, 0.1428, 0.0524], ["O", 0.755, 0.2715, 0.9674], ["O", 0.4373, 0.6942, 0.6907], ["Si", 0.0585, 0.7676, 0.0633], ["O", 0.1994, 0.0532, 0.029]]}, "run_times": ["r²SCAN and HSE06 on the channel's crystal in our DFT code (8 atoms): 8 s on 16 vCPUs (Intel Xeon).", "melt, quench and vibrations of the glass with PET-MAD, 6 runs (108 atoms): 976 to 2,361 s each on 4 vCPUs (AMD EPYC, Intel Xeon).", "r²SCAN relaxation of the glass in our DFT code, 6 runs (108 atoms): 105 to 557 s each on 16 vCPUs (AMD EPYC, Intel Xeon).", "levels of the glass in our DFT code, once with HSE06 and twice with dielectric-dependent PBE0, 6 runs (108 atoms): 223 to 431 s each on 16 vCPUs (AMD EPYC).", "melt and quench of the insulator on the channel with PET-MAD, 10 runs (288 atoms): 1,111 to 1,510 s each on 16 vCPUs (AMD EPYC).", "r²SCAN relaxation of the stack in our DFT code, 10 runs (384 atoms): 168 to 946 s each on 16 vCPUs (AMD EPYC, Intel Xeon)."]}